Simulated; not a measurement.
{"formula": "LiTaF6", "space_group": "R-3", "property": "point defect", "of": {"defect": "Li on Ta's site"}, "method": {"name": "r²SCAN supercell at one k-point, searched from several starting structures in PBEsol, corrected for its size, and set against HSE06's band edges", "program": "VASP 6.6.1, with our DFT code for the band edges and the permittivity, and pydefect 0.10.1 for the correction"}, "notes": ["Charges from +2 to −4 were calculated, in a supercell of 64 atoms whose images lie 10.4 Å apart. There, at one mean-value k-point, away from Γ, VASP relaxed 29 defect structures with PBEsol, and then, with r²SCAN, the best at each charge that the defect held. A relaxation stops, often at its first step in the second functional, once it is predicted to gain under 4 meV more in the first or 8 meV in the second, and that gain is counted. One that runs out of steps may have up to 50 meV left. The size correction (after Kumagai and Oba) uses a static permittivity of 6.0 to 6.3 by axis.", "The band edges are HSE06's, by our DFT code, 8.6 eV apart. Aligned by the mean electrostatic potential, HSE06's valence-band top lies 1.07 eV below r²SCAN's, and its conduction-band bottom 0.47 eV above r²SCAN's, whose gap is 7.08 eV with the supercell's settings. These values leave out spin–orbit coupling, which narrows the ground state's gap by 0.15 eV. Unless it is said below, a deep level stays put while those edges move, so its depth changes by that edge's shift.", "The remaining notes are on the crystal's structure and ground state.", "The gap of a halide in r²SCAN is typically 25 to 35% too narrow, by our tests.", "With spin–orbit coupling a gap in r²SCAN is usually too narrow, so it needn't be nearer the real one than the gap without."], "caution": "Some of these results are doubtful; see the notes after them.", "values": {"stable_charges": null, "transition_levels": null, "formation_energy_with_fermi_level_at_valence_band_top_eV": null, "formation_energy_with_fermi_level_in_mid_gap_eV": null}, "structure": {"cell": {"a": 5.205, "c": 13.618}, "sites": [["Li", "3a", 0, 0, 0], ["Ta", "3b", 0, 0, 0.5], ["F", "18f", 0.0088, 0.4023, 0.2475]], "relaxed_in": "r²SCAN", "starting_structure": "a calculated one from the Materials Project"}, "ground_state": {"method": "r²SCAN", "program": "our DFT code", "energy_above_hull_meV_per_atom": 0, "magnetic_order": "none"}, "notes_on_the_results": {"notes": ["The defect's levels aren't settled, since at a charge of 0, −2 and −4 a run didn't finish or didn't settle, and at a charge of +1 the whole cell rearranged. Started from the same rearrangement, the perfect supercell gains nothing that matters in PBEsol, so the rearrangement is the defect's own, and reaches too far for this cell.", "The study goes on without counting those runs of the defect, so none of the numbers below is settled. As the Fermi level rises through the gap, the defect's charge goes from +2 to +1, then 0, then −1, then −3, then −4. (+2/+1) lies 1.30 eV above the valence-band top and 7.32 eV below the conduction-band bottom. (+1/0) lies 2.25 eV above the valence-band top and 6.37 eV below the conduction-band bottom. (0/−1) lies 3.27 eV above the valence-band top and 5.34 eV below the conduction-band bottom. (−1/−3) isn't settled: it comes out 3.74 eV above the valence-band top and 4.88 eV below the conduction-band bottom, but would move towards the trapped hole's level by as much as that one is too deep, divided by its change of charge. The crossing (−1/−4) doesn't depend on that, and lies 4.75 eV above the valence-band top. (−3/−4) lies 6.76 eV above the valence-band top and 1.86 eV below the conduction-band bottom: its hole traps itself on a pair of F that were 2.58 Å apart. That comes from the closed shell's own orbital, counted from the band edge, which avoids the self-interaction that spreads such a carrier. This level moves with that edge, so HSE06's shift is no part of its depth.", "At a charge of −4, it has 6 F at 1.84 to 2.22 Å, where Ta had 6 F at 1.91 Å, and lies 0.4 Å off the site, and 5 Li atoms have moved 1.5 to 1.9 Å towards the defect's site. At a charge of −1, with one unpaired electron and 99% of the atoms' spin on two F, it has 5 F at 1.87 to 2.17 Å, where Ta had 6 F at 1.91 Å (of which 1 F is now 3.30 Å away), and lies 0.9 Å off the site, and one F atom has moved 2.6 Å off its site, and two F have formed a bond of 1.65 Å. At a charge of 0, it has 3 F at 1.75 to 1.97 Å, where Ta had 6 F at 1.91 Å (of which 4 F are now 2.36 to 3.66 Å away), and lies 1.7 Å off the site, and one F atom has moved 2.5 Å off its site, and two F have formed a bond of 1.41 Å. At a charge of +1, with one unpaired electron and 97% of the atoms' spin on two F, it has 4 F at 1.76 to 1.98 Å, where Ta had 6 F at 1.91 Å (of which 2 F are now 2.16 to 2.38 Å away), and lies 0.7 Å off the site, and one F atom has moved 2.0 Å off its site, and two F have formed a bond of 1.43 Å. At a charge of +2, it has 6 F at 1.93 to 2.28 Å, where Ta had 6 F at 1.91 Å, and lies 0.7 Å off the site, and 2 F atoms have moved 2.1 to 2.2 Å off their sites, and two F have formed a bond of 1.46 Å. At a charge of −3 the defect has the trapped hole. It is shared by two F, which close from 2.58 to 2.01 Å and hold 52% and 47% of its orbital.", "Formation energy, not settled: 3.90 eV with the Fermi level in mid-gap (2.53 eV at the valence-band top and −10.88 eV at the conduction-band bottom), under the conditions of growth that favour the defect most, with chemical potentials, counted from the elements at 0 K, of −5.25 eV for Li and −16.14 eV for Ta, in equilibrium with F₂ gas at 1000 K and 1 bar and solid LiF from the Materials Project. Under the conditions that favour it least, it costs 13.78 eV more. Where the energy is below zero, the defect would form until it had moved the Fermi level.", "At a charge of 0 the defect can capture an electron from the conduction-band bottom, which frees 5.34 eV. Its luminescence isn't settled, since the run at a charge of −1 with the atoms held didn't finish.", "At a charge of +1, 0, −2, −3 and −4 at least one starting structure didn't settle, or rearranged the whole cell, and is left out. The spin isn't settled, since with two unpaired electrons the charge of 0 lies only about 0.03 eV higher than with none.", "These further numbers aren't settled. Another state at a charge of +1 isn't counted, since the whole cell rearranged. If it is counted, then by r²SCAN's own states, at +2, +1, 0, −1, −2, −3 and −4, without the trapped one, the uncounted state at a charge of +1 misses being stable by 0.07 eV.", "Each charge's spin was chosen at a k-point that splits degenerate levels, and in PBEsol unless another came close there, so a higher one may be the true one. This Li has no valence electron left to give once the defect's charge is −4, so at 0 and +2 the further holes are on the host's atoms. Only the nearest neighbours are listed, so longer bonds may be left out."], "on_the_method": {"known_error": "This sort of defect wasn't checked systematically, but donors' levels deeper than 0.1 eV were 0.4 eV from measured ones on average, and anion vacancies' 0.6 eV; formation energies were 0.5 eV off for Schottky and Frenkel pairs, nearly all in halides, and a like calculation of neutral oxygen vacancies was 0.8 eV off."}}, "run_times": {"this_property": ["Our DFT code, r²SCAN single point (8 atoms, 98 k-points): 5 s on 4 vCPUs (AMD EPYC).", "Our DFT code, HSE06 single point with band energies (8 atoms, 4×4×4 k-mesh, bands at 1 k-point): 12 s on 16 vCPUs (AMD EPYC).", "Our DFT code, r²SCAN single point with band energies (8 atoms, 6×6×6 k-mesh, bands at 4 k-points): 6 s on 4 vCPUs (AMD EPYC).", "Our DFT code, r²SCAN DFPT Γ-point phonons, permittivity and Born charges with their ground state (8 atoms, 98 k-points, further k-points of its own for the field's response): 13 s on 16 vCPUs (AMD EPYC).", "pydefect, finite-size charge corrections, 39 runs: 2 to 4 s each on 4 vCPUs (AMD EPYC), summing to 96 s.", "Its runs, timed or not, include those on the perfect crystal, and any on an element, but not those behind its hull of competing phases."]}}